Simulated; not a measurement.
{"formula": "Ca2InSbO6", "space_group": "C2/m", "property": "orbital make-up of the electronic states", "method": {"name": "r²SCAN, with Löwdin's projections of the states", "program": "our DFT code", "known_error": "In our tests on 61 crystals, our DFT code and VASP agreed within 0.05 eV on a centre and 1 point on a share nine times in ten, but another choice of orbitals often changes a share by 10 to 60% of itself, and typically moves a centre by 0.1 eV, or by 0.3 for an early metal's d and 0.7 for a metal's p."}, "notes": ["Our DFT code projects the states on free atoms' orbitals, made orthogonal by Löwdin's method, and our own script averages over energy, so counts and shares are approximate.", "A shell's centre is the mean energy of the middle 80% of its filled states, over all its element's atoms, and its marks are the means around their 10% and 90% points. Its count includes its share of the bonds, so a formally empty shell has one too.", "What a shell has below the lowest energy that is counted, as in the 2s bands of N, O and F, is left out, so its count can be short.", "Energies are from the valence-band top, and states are counted down to −12 eV, or −17 for In 5s and Sb 5s. A shell may have gaps between its marks, so its centre is a mean and needn't be a level. Weight in a distant band can pull a mark far out, and the centre too.", "The shares of the highest filled and the lowest empty state are means over any states that are degenerate with them. Those within 0.3 eV can differ, since a flatter band nearby can outweigh that state.", "The rest of the states lies in shells that aren't named, such as most elements' outer s, or in no orbital, as between the atoms. At the lowest empty state it is so large that the named shells are a poor description. Most metals' empty p shells aren't projected on, so their neighbours' counts and shares take in part of that weight.", "The empty d shell of Ca is projected on for the shares, and not for the counts.", "The d shell of Ca is wide enough to take in part of the neighbours' states, so its weight in the filled states can be too high.", "These states are calculated without spin–orbit coupling, which would split In 5p and Sb 5p.", "The remaining notes are on the crystal's structure and ground state.", "The gap in r²SCAN is typically 20 to 30% too narrow, by our tests."], "structure": {"cell": {"a": 9.688, "b": 5.649, "c": 5.622, "beta": 124.76}, "sites": [["Ca", "4i", 0.2483, 0, 0.7257], ["In", "2a", 0, 0, 0], ["Sb", "2d", 0, 0.5, 0.5], ["O", "4i", 0.2635, 0, 0.1516], ["O", "8j", 0.0636, 0.257, 0.3256]], "relaxed_in": "r²SCAN", "starting_structure": "a calculated one from the Alexandria database"}, "values": {"filled_shells": {"In 5s": {"electrons_per_atom": 0.5, "centre_eV": -5.45, "lower_mark_eV": -11.8, "upper_mark_eV": -2.4}, "In 5p": {"electrons_per_atom": 0.8, "centre_eV": -3.2, "lower_mark_eV": -5.5, "upper_mark_eV": -1.5}, "Sb 5s": {"electrons_per_atom": 0.7, "centre_eV": -7.48, "lower_mark_eV": -9.0, "upper_mark_eV": -6.1}, "Sb 5p": {"electrons_per_atom": 1.1, "centre_eV": -4.16, "lower_mark_eV": -5.4, "upper_mark_eV": -2.5}, "O 2p": {"electrons_per_atom": 5.1, "centre_eV": -1.76, "lower_mark_eV": -4.6, "upper_mark_eV": -0.4}}, "shares_within_0.3_eV_of_the_valence_band_top_percent": {"O 2p": 96, "Ca 3d": 2, "the rest": 2}, "shares_within_0.3_eV_of_the_conduction_band_bottom_percent": {"In 5s": 22, "O 2p": 21, "Sb 5s": 19, "Ca 3d": 2, "In 5p": 1, "the rest": 36}, "shares_of_the_highest_filled_state_percent": {"O 2p": 97, "Ca 3d": 1, "the rest": 2}, "shares_of_the_lowest_empty_state_percent": {"In 5s": 22, "O 2p": 19, "Sb 5s": 18, "Ca 3d": 1, "the rest": 40}}, "ground_state": {"method": "r²SCAN", "program": "our DFT code", "energy_above_hull_meV_per_atom": 32, "magnetic_order": "none"}, "notes_on_the_results": {"notes": ["The remaining notes are on the crystal's structure and ground state.", "The crystal lies 32 meV per atom above another structure of this formula, one from OQMD in space group P2_1/c."]}, "run_times": {"this_property": ["Our DFT code, r²SCAN single point with density of states, 2 runs (10 atoms, 6×6×6 k-mesh, 12×12×12 k-mesh for the density of states): 16 to 23 s each on 16 vCPUs (AMD EPYC).", "Of these, the runs added for the analysis of the shells (methods run: r²SCAN) used 4.3 vCPU-minutes.", "Of these, the runs added for the analysis of the band edges (methods run: r²SCAN) used 6.1 vCPU-minutes.", "A calculation may also rest on runs that weren't added for it."]}}